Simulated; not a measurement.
{"formula": "Er2Ge2O7", "space_group": "P4_12_12", "property": "point defect", "of": {"defect": "Er on Ge's site"}, "method": {"name": "HSE06 supercell at one k-point, with the atoms held where r²SCAN left them after a search in PBEsol, and corrected for its size, with the 4f electrons of Er held in the core, as many as Er³⁺ has", "program": "VASP 6.6.1, with our DFT code for the band gap and the permittivities, and pydefect 0.10.1 for the correction", "known_error": "This sort of defect wasn't checked systematically, but donors' levels deeper than 0.1 eV were 0.3 eV from measured ones on average, and anion vacancies' 0.5 eV; any level at which the 4f shell of Er gains or loses an electron is missing, and so is any charge that needs one; it binds localised holes less deeply than our study in r²SCAN, by up to 2 eV in the widest gaps."}, "notes": ["Charges from +1 to −1 were calculated, in a supercell of 88 atoms whose images lie 9.6 Å apart. There, at one mean-value k-point, away from Γ, VASP relaxed twelve defect structures with PBEsol, and then, with r²SCAN, the best at each charge that the defect held. A relaxation stops, often at its first step in the second functional, once it is predicted to gain under 4 meV more in the first or 8 meV in the second, and that gain is counted. One that runs out of steps may have up to 50 meV left. The size correction (after Kumagai and Oba) uses a static permittivity of 10.1 to 11.7 by axis.", "Only the nearest neighbours are listed, so longer bonds may be left out.", "The remaining notes are on the crystal's structure and ground state.", "A real form can lie above another if it is made at high pressure or temperature. DFT can also misrank two forms, as r²SCAN puts rutile above anatase, and hcp Co above bcc.", "Er is calculated as trivalent, with its 4f electrons held in the core, so their moment and levels are left out. Its PAW file is pslibrary's, regenerated with an added f projector that was set by agreement with VASP.", "The gap in r²SCAN is usually too narrow, but the 4f levels that are left out, above all Pr's and Tb's, can really lie inside a wide gap, and make the real one narrower still."], "caution": "Some of these results are doubtful; see the notes after them.", "structure": {"cell": {"a": 6.754, "c": 12.304}, "sites": [["Er", "8b", 0.1265, 0.3546, 0.1145], ["Ge", "8b", 0.1005, 0.151, 0.6315], ["O", "4a", 0.8041, 0.8041, 0], ["O", "8b", 0.0342, 0.0778, 0.872], ["O", "8b", 0.0645, 0.6623, 0.179], ["O", "8b", 0.1432, 0.3192, 0.2942]], "relaxed_in": "r²SCAN", "starting_structure": "a measured one from the Crystallography Open Database"}, "values": {"host_band_gap_eV": 5.77, "stable_charges": [0, -1], "further_charges_may_be_stable": true, "transition_levels": [{"charges": "0/-1", "above_valence_band_eV": 1.68, "below_conduction_band_eV": 4.09}]}, "ground_state": {"method": "r²SCAN", "program": "our DFT code", "energy_above_hull_meV_per_atom": 16, "magnetic_order_without_4f_moments": "none"}, "notes_on_the_results": {"notes": ["VASP then ran HSE06 on three of the defect's structures and on the perfect cell, with the atoms held. Those are the states that were stable in r²SCAN or might become so, and the hybrid hasn't tested any other charge. The valence-band top is the perfect cell's highest level, moved by r²SCAN's step from its k-point to the true top, and the gap of 5.8 eV is HSE06's by our DFT code. The 4f electrons of Er are held in the core, so any band edge, level or trapping that they would bring is left out.", "As the Fermi level rises through the gap, the defect's charge goes from 0 to −1. (0/−1) lies 1.68 eV above the valence-band top and 4.09 eV below the conduction-band bottom. No positive state was found to be stable in the gap (but no starting structure put a second hole into the first one's distortion).", "Counting from the valence-band top, the study from r²SCAN's energies, in the same gap, has (0/−1) at 2.16 eV. That study's energy at a charge of 0 isn't plain r²SCAN's, whose self-interaction tends to spread a carrier. The trapped hole's energy is taken from its orbital, as calculated in the same structure without that carrier.", "At a charge of −1, it has 4 O at 2.09 to 2.12 Å, where Ge had 4 O at 1.74 to 1.78 Å, and lies 0.3 Å off the site. At a charge of 0, with one unpaired electron and 81% of the atoms' spin on two O, it has 5 O at 2.06 to 2.49 Å, where Ge had 4 O at 1.74 to 1.78 Å, and lies 0.5 Å off the site, and one O atom has moved 0.9 Å away from the defect's site.", "With self-interaction taken out, the study in r²SCAN traps a hole 2.16 eV from the valence-band top, at a charge of 0. Methods can differ by half an eV or more on such a carrier, even on one structure.", "At a charge of +1, r²SCAN's own state would be stable. It is left out, since this method can't put a further hole's energy on the same footing as the trapped first one's, so the defect may well turn positive.", "HSE06 often makes so wide a gap too narrow, by a few tenths of an eV or, in the widest, by over 2 eV, so levels may lie further from one edge or both than is given, and one just inside the true gap may be missed.", "The remaining notes are on the crystal's structure and ground state.", "The crystal lies 16 meV per atom above another structure of this formula, one built by analogy with a form of Ho₂Ge₂O₇, in space group Fd-3m."]}, "run_times": {"this_property": ["Our DFT code, r²SCAN single point (44 atoms, 16 k-points): 27 s on 4 vCPUs (Intel Xeon).", "Our DFT code, HSE06 single point (44 atoms, 8 k-points): 1.7 min on 16 vCPUs (Intel Xeon).", "Our DFT code, r²SCAN single point with band energies (44 atoms, 75 k-points, bands at 4 k-points): 20 s on 16 vCPUs (Intel Xeon).", "Our DFT code, r²SCAN DFPT Γ-point phonons, permittivity and Born charges with their ground state (44 atoms, 16 k-points, 72-point k-mesh for the field's response in a reduced basis): 38 min on 16 vCPUs (Intel Xeon).", "pydefect, finite-size charge corrections, 25 runs: 2 to 4 s each on 4 vCPUs (AMD EPYC), summing to 62 s.", "Its runs, timed or not, include those on the perfect crystal, and the semilocal search for the defect's structures."]}}